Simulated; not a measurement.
{"formula": "Ti5Mn4Pt", "space_group": "P4/mmm", "property": "relaxed structure and formation energy", "method": {"name": "r²SCAN", "program": "dft", "known_error": "On magnetic metals in our tests, it missed measured formation enthalpies by 0.08 eV per atom and volumes by 2% on average. Its competing phases and elements may have used any of our builds. Put on one zero, their energies agreed within 0.13 meV per atom in nine of ten, but about one magnetic run in fifty ended in another state."}, "notes": ["A learned potential took the relaxation's first steps, and DFT finished it. No distortion of lower symmetry was looked for, except any that an order of spins or orbitals brings, so the crystal may be unstable against one.", "In our tests the cohesive energies of 22 transition metals missed by 0.4 eV per atom on average, and a compound carries its elements' errors in proportion.", "The states at the Fermi level are averaged over about 0.1 eV.", "A label such as Ti1 counts that element's sites, in the structure's order.", "The formation energy is relative to ω-Ti (lower in r²SCAN than its usual form), antiferromagnetic δ-Mn (lower in r²SCAN than its usual form) and fcc Pt.", "Our list of phases has no other structure of this formula, so none was compared.", "r²SCAN can give a metal moments that are too large, or that the real one lacks, and can choose the wrong order."], "caution": "Some of these results are doubtful; see the notes after them.", "structure": {"cell": {"a": 3.027, "c": 15.166}, "sites": [["Ti", "1a", 0, 0, 0], ["Ti", "2g", 0, 0, 0.202], ["Ti", "2g", 0, 0, 0.3891], ["Mn", "2h", 0.5, 0.5, 0.0986], ["Mn", "2h", 0.5, 0.5, 0.3002], ["Pt", "1d", 0.5, 0.5, 0.5]], "relaxed_in": "r²SCAN", "before_relaxation": {"source": "a calculated one from the Alexandria database", "space_group": "P4/mmm", "cell": {"a": 3.022, "c": 15.091}, "sites": [["Ti", "1a", 0, 0, 0], ["Ti", "2g", 0, 0, 0.197], ["Ti", "2g", 0, 0, 0.3875], ["Mn", "2h", 0.5, 0.5, 0.0979], ["Mn", "2h", 0.5, 0.5, 0.2976], ["Pt", "1d", 0.5, 0.5, 0.5]]}}, "values": {"formation_energy_eV_per_atom": -0.327, "energy_above_hull_meV_per_atom": 31, "cohesive_energy_eV_per_atom": 4.53, "band_gap_eV": 0.0, "states_at_fermi_level_per_eV_per_atom": 0.48, "unenhanced_sommerfeld_coefficient_mJ_per_K2_per_mol_of_atoms": 1.14, "density_g_per_cm3": 7.82, "volume_Å3_per_atom": 13.89, "magnetic_order": "antiferromagnetic", "kind_of_order_is_decided_in_this_method": false, "net_moment_μB_per_formula_unit": 0.0, "formation_energy_with_spin_orbit_eV_per_atom": -0.325, "band_gap_with_spin_orbit_eV": 0.0, "states_at_fermi_level_with_spin_orbit_per_eV_per_atom": 0.5, "dimensions_of_bonding": 3, "is_polar": false, "nearest_neighbours_Å": {"Ti–Mn": 2.53, "Ti–Pt": 2.72}, "neighbours": {"Ti1": "8 Mn at 2.61 Å and 6 Ti (4 at 3.03 and 2 at 3.06 Å)", "Ti2": "8 Mn (4 at 2.61 and 4 at 2.65 Å) and 6 Ti (1 at 2.84, 4 at 3.03 and 1 at 3.06 Å)", "Ti3": "4 Mn at 2.53 Å, 4 Pt at 2.72 Å and 6 Ti (1 at 2.84, 4 at 3.03 and 1 at 3.36 Å)", "Mn1": "8 Ti (4 at 2.61 and 4 at 2.65 Å) and 6 Mn (1 at 2.99, 4 at 3.03 and 1 at 3.06 Å)", "Mn2": "8 Ti (4 at 2.53 and 4 at 2.61 Å), 5 Mn (4 at 3.03 and 1 at 3.06 Å) and 1 Pt at 3.03 Å", "Pt": "8 Ti at 2.72 Å, 4 Pt at 3.03 Å and 2 Mn at 3.03 Å"}, "lowest_mixture_of_other_formulas": [{"formula": "TiMn2", "space_group": "P6_3/mmc", "share_of_atoms": 0.6, "formation_energy_eV_per_atom": -0.134, "structure_is_from": "the Materials Project"}, {"formula": "Ti3Pt", "space_group": "Pm-3n", "share_of_atoms": 0.4, "formation_energy_eV_per_atom": -0.694, "structure_is_from": "the Materials Project"}], "energy_above_that_mixture_meV_per_atom": 31}, "notes_on_the_results": {"notes": ["The values with spin–orbit coupling rest on a further run, with no atom moved and the spins started along c. All the others leave it out. The coupling's change in the states at the Fermi level is only rough, above all near a band's edge, since its tetrahedra aren't corrected for the bands' curvature.", "The hull is built from a list of measured and predicted phases of these elements, in the same method. Most of those were relaxed by a learned potential and then loosely by DFT, which in a few left the potential's cell as it was. Where a further search of such a phase's structure and magnetic order ended lower and lowers the hull, that result counts.", "The magnetic order is undecided, since the lowest states are too close to rank with confidence."]}, "run_times": {"relaxation_and_ground_state": ["The learned potential PET-OMat, first guess at the structure, which DFT may not use (10 atoms): 11 s on 4 vCPUs (AMD EPYC).", "r²SCAN single point, 4 runs (10 atoms, spin-polarised): from 28 s (64 k-points) to 1.7 min (392 k-points, light settings) on 4 vCPUs (AMD EPYC), summing to 4.4 min.", "r²SCAN single point, 5 runs (20 atoms, spin-polarised, light settings): from 36 s to 2.1 min (both of those: 196 k-points) on 16 vCPUs (AMD EPYC), summing to 7.8 min.", "r²SCAN relaxation, 3 runs (spin-polarised): from 21 s (10 atoms, 288 k-points, 7 steps) to 81 s (20 atoms, 140 k-points, 8 steps) on 16 vCPUs (AMD EPYC), summing to 2.3 min.", "r²SCAN relaxation (10 atoms, 288 k-points, 6 steps): 31 s on 4 vCPUs (AMD EPYC).", "r²SCAN single point, 17 runs (10 atoms, light settings): from 11 s (324 k-points) to 42 s (324 k-points, spin-polarised) on 4 vCPUs (AMD EPYC), summing to 7.7 min.", "r²SCAN single point, 20 runs (spin-polarised): from 14 s (20 atoms, 162 k-points, light settings) to 58 s (20 atoms, 196 k-points, light settings) on 16 vCPUs (AMD EPYC), summing to 11 min.", "r²SCAN single point with band energies (20 atoms, 338 k-points, bands at 120 k-points, spin-polarised): 54 s on 16 vCPUs (AMD EPYC).", "r²SCAN single point with density of states (20 atoms, 98 k-points, 784-point k-mesh for the density of states, spin-polarised): 38 s on 16 vCPUs (AMD EPYC).", "r²SCAN+SOC single point with density of states (20 atoms, 98 k-points, 784-point k-mesh for the density of states): 2.5 min on 16 vCPUs (AMD EPYC).", "Together these used 7.6 vCPU-hours."]}}